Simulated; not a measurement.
{"conductor": "Zr (hcp)", "boundary": "(11-27)[1-100] symmetric tilt boundary", "disorientation_deg": 49, "series": ["The resistance of grain boundaries in Zr (hcp): symmetric tilt about [1-100]", "The resistance of the (11-27)[1-100] symmetric tilt boundary in hcp conductors"], "method": "Landauer transmission at zero bias between two semi-infinite perfect crystals, from plane-wave PAW DFT in our DFT code, in r²SCAN, PBEsol and LAK (the meta-GGA of Lebeda, Aschebrock and Kümmel), all on one structure. The junction's potential comes from a slab of 165 atoms, with about 15 Å or more of each crystal, k-points that span 38 Å or more, a Gaussian smearing of 0.1 eV and no search for lower electronic states. Each crystal's potential comes from a bulk run of its own. The plane waves fade out smoothly around 300 eV in r²SCAN, 300 eV in PBEsol and 570 eV in LAK. The conductance per area, G, is averaged over the electrons' energies at 300 K, with the atoms at rest, and is summed over 513 inequivalent k-points in r²SCAN, which the program refined. With G₁ and G₂ the perfect crystals' ballistic conductances, the specific resistance is 1/G − (1/G₁ + 1/G₂)/2, a formula that takes the arriving electrons' directions to be randomised. 1 fΩ m² is 10⁻¹⁵ Ω m². In r²SCAN, PBEsol and LAK we left out the program's second self-consistent run, at 300 K and on refined k-points.", "structure_found_by": "The clean boundary is flat, ordered and at 0 K. 1,192 trials on interatomic potentials, ranked by the learned potential PET-MAD, proposed its forms. r²SCAN relaxed the best in a periodic bicrystal, whose boundaries are about 13 Å apart, and this is the lowest that ended soundly, or the simplest that ties with it. It was then set between two perfect crystals at r²SCAN's lattice, which were held at the offset of that bicrystal's grains, and r²SCAN relaxed the 25 Å between them again, in a slab with about 7 Å or more of each.", "tests": "On 15 ordered grain boundaries in 11 conductors, 25 Å of each crystal in the slab changed the resistance by at most 0.5%. Relaxing a region about 10 Å thicker around each of those boundaries changed its resistance by at most 2%. As a second code, SIESTA with TBtrans repeated 200 of our smaller ordered boundaries in PBEsol, on the same structures and by the same formula. Of those, 95 had a guest, and 183 were drawn at random. It gave no result on 2 more. Our DFT code's whole resistance differed from SIESTA's by a median 1.3%, and by at most 20%.", "lab_check": "This method missed its lab check. As a share of what measured polycrystals show for each boundary crossed, which is itself uncertain by up to twofold, the median resistance of clean coincidence boundaries was about 90% in Al, 20% in Cu and 20% in Ni. Against less certain measurements it was about 50% in Au and 80% in Mo. Aluminium's coherent twin resisted 9 times as much as in its one measurement, in each of two programs. Earlier studies by this method missed too, as real boundaries in bulk metals resisted more than the calculated ones.", "doubts": ["Some of these results are doubtful; see the notes after them."], "results": {"r²SCAN": {"specific_resistance_fOhm_m2": 3.27, "conductance_per_fOhm_m2": 0.2008, "perfect_crystal's_ballistic_conductance_per_fOhm_m2": 0.585, "percent_of_channels_reflected": 65.7, "program's_estimate_of_the_k_sum's_error_in_the_conductance_percent": 0.8}, "PBEsol": {"specific_resistance_fOhm_m2": 3.18, "conductance_per_fOhm_m2": 0.2095, "perfect_crystal's_ballistic_conductance_per_fOhm_m2": 0.627, "percent_of_channels_reflected": 66.6, "program's_estimate_of_the_k_sum's_error_in_the_conductance_percent": 0.8}, "LAK": {"specific_resistance_fOhm_m2": 3.42, "conductance_per_fOhm_m2": 0.1909, "perfect_crystal's_ballistic_conductance_per_fOhm_m2": 0.551, "percent_of_channels_reflected": 65.3, "program's_estimate_of_the_k_sum's_error_in_the_conductance_percent": 0.8}}, "range_across_methods_as_percent_of_their_mean": 7.4, "resistivity_that_one_such_boundary_across_a_line_every_10_nm_would_add_uOhm_cm": {"r²SCAN": 32.7, "PBEsol": 31.8, "LAK": 34.2}, "copper_calculated_likewise": {"boundary": "Σ5 (210)[001] symmetric tilt boundary", "specific_resistance_fOhm_m2": {"r²SCAN": 0.142, "PBEsol": 0.14, "LAK": 0.146}, "this_boundary's_over_that": {"r²SCAN": 23, "PBEsol": 23, "LAK": 23}}, "the_boundary": {"about": "In r²SCAN, for the clean boundary in the periodic bicrystal. A bond joins atoms within 3.9 Å. An atom is disturbed if its neighbours lie, as a root mean square, over a tenth of the shortest bond from their places in either grain. The grains are distorted even in their middles, so the bicrystal's two boundaries interact. ", "lattice_constants_A": [3.245, 3.245, 5.154], "energy_J_m2": 0.7, "excess_volume_A3_per_A2": 0.05, "repeat's_area_A2": 70.1, "the_boundary's_plane_is": "a mirror", "disturbed_atoms_per_nm2": 35.7, "net_bonds_missing_per_nm2": -2.9, "shortest_distances_A": {"bicrystal": {"Zr–Zr": 2.75}, "bulk": {"Zr–Zr": 3.19}}}, "its_electrons": {"method": "r²SCAN", "percent_reflected_at_0.15_eV_below_the_Fermi_level_at_it_and_0.15_eV_above": [66, 65, 69]}, "structure": {"repeat_in_the_plane_A": [[5.6207, 0.0, 0.0], [2.8103, 12.4725, 0.0]], "lower_crystal": {"fills_the_heights_below_A": 0.526, "vectors_A": [[5.6207, 0.0, 0.0], [2.8103, 12.4725, 0.0], [2.8103, 1.4775, 0.6705]], "atoms_A": [["Zr", 4.684, 8.985, 6.392], ["Zr", 6.557, 10.05, 4.046]]}, "atoms_between_A": [["Zr", 3.749, 2.667, 0.695], ["Zr", 7.486, 9.644, 1.031], ["Zr", 0.932, 4.133, 1.362], ["Zr", 4.695, 11.113, 1.711], ["Zr", 3.755, 5.61, 2.054], ["Zr", 4.681, 0.117, 2.359], ["Zr", 6.545, 7.099, 2.699], ["Zr", 1.876, 1.605, 3.036], ["Zr", 3.749, 8.556, 3.359], ["Zr", 4.688, 3.069, 3.712], ["Zr", 6.574, 10.054, 4.073], ["Zr", 1.855, 4.564, 4.37], ["Zr", 3.721, 11.529, 4.708], ["Zr", 4.711, 6.045, 5.094], ["Zr", 3.763, 0.501, 5.372], ["Zr", 1.88, 7.476, 5.68], ["Zr", 0.989, 2.015, 6.058], ["Zr", 4.631, 9.008, 6.378], ["Zr", 3.717, 3.532, 6.722], ["Zr", 7.537, 10.5, 7.138], ["Zr", 6.596, 4.894, 7.413], ["Zr", 4.684, 11.89, 7.677], ["Zr", 3.782, 6.538, 8.127], ["Zr", 4.675, 1.053, 8.339], ["Zr", 6.502, 7.963, 8.609], ["Zr", 1.904, 2.289, 9.095], ["Zr", 3.874, 9.333, 9.54], ["Zr", 4.515, 4.042, 9.757], ["Zr", 6.432, 11.052, 10.13], ["Zr", 1.868, 5.685, 10.29], ["Zr", 3.624, 12.132, 10.57], ["Zr", 4.097, 1.433, 11.417], ["Zr", 4.613, 6.918, 11.436], ["Zr", 7.42, 8.574, 11.595], ["Zr", 0.992, 3.211, 11.747], ["Zr", 1.757, 0.546, 13.12], ["Zr", 1.497, 5.997, 13.12], ["Zr", 7.543, 11.281, 13.12], ["Zr", 3.839, 4.162, 13.12], ["Zr", 4.716, 9.808, 13.12], ["Zr", 0.992, 3.211, 14.494], ["Zr", 7.42, 8.574, 14.645], ["Zr", 4.613, 6.918, 14.804], ["Zr", 4.097, 1.433, 14.823], ["Zr", 3.624, 12.132, 15.67], ["Zr", 1.868, 5.685, 15.951], ["Zr", 6.432, 11.052, 16.111], ["Zr", 4.515, 4.042, 16.483], ["Zr", 3.874, 9.333, 16.7], ["Zr", 1.904, 2.289, 17.145], ["Zr", 6.502, 7.963, 17.631], ["Zr", 4.675, 1.053, 17.901], ["Zr", 3.782, 6.538, 18.113], ["Zr", 4.684, 11.89, 18.564], ["Zr", 6.596, 4.894, 18.827], ["Zr", 7.537, 10.5, 19.102], ["Zr", 3.717, 3.532, 19.518], ["Zr", 4.631, 9.008, 19.863], ["Zr", 0.989, 2.015, 20.183], ["Zr", 1.88, 7.476, 20.561], ["Zr", 3.763, 0.501, 20.869], ["Zr", 4.711, 6.045, 21.146], ["Zr", 3.721, 11.529, 21.532], ["Zr", 1.855, 4.564, 21.87], ["Zr", 6.574, 10.054, 22.167], ["Zr", 4.688, 3.069, 22.529], ["Zr", 3.749, 8.556, 22.881], ["Zr", 1.876, 1.605, 23.205], ["Zr", 6.545, 7.099, 23.541], ["Zr", 4.681, 0.117, 23.881], ["Zr", 3.755, 5.61, 24.186], ["Zr", 4.695, 11.113, 24.529], ["Zr", 0.932, 4.133, 24.878], ["Zr", 7.486, 9.644, 25.209], ["Zr", 3.749, 2.667, 25.545]], "upper_crystal": {"fills_the_heights_above_A": 25.715, "vectors_A": [[-5.6207, 0.0, 0.0], [-2.8103, -12.4725, 0.0], [-2.8103, -1.4775, 0.6705]], "atoms_A": [["Zr", 3.747, 3.488, 19.513], ["Zr", 1.874, 2.423, 17.166]]}}, "notes_on_the_results": {"doubts": ["The bicrystal in which it was searched was distorted even in its grains' middles, so thicker grains may have another form."]}, "run_times": ["r²SCAN relaxation between two leads, in our DFT code (117 atoms): 211 s on 32 vCPUs (AMD EPYC).", "r²SCAN transmission in our DFT code (165 atoms): 212 s on one H100.", "PBEsol transmission in our DFT code (165 atoms): 202 s on one H100.", "LAK transmission in our DFT code (165 atoms): 364 s on one H100."]}